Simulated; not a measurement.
{"formula": "Ba2BiCoO6", "space_group": "I4/mmm", "property": "surface energy and work function", "of": {"face": "(1 0 1)", "termination": "half a plane of Bi, with BaO2 at 1.19 Å beneath it as cut"}, "method": {"name": "r²SCAN on a slab", "program": "dft", "known_error": "In our r²SCAN tests on four faces of Fe and Ni, work functions were 0.25 to 1.0 eV too low, and Fe's mean surface energy matched measurement; other magnets' are untested."}, "notes": ["The slab was started in the crystal's magnetic order, and no other was tried at the face.", "The surface stress is rough: in our test on one face of a metal, it went from 0.8 to 1.9 N/m with the mesh and the thickness.", "The moments are sizes, for each element's outermost atoms, however deep those lie. Each is within a sphere whose radius is about 0.4 of its atom's shortest bond, so a change in that bond at the face changes the value by that alone.", "The cut leaves half of one plane on each side, and a face that ends in a whole plane can have very different values.", "The cut breaks 20.2 Ba–O (2.90 to 2.97 Å) and 10.1 Bi–O (2.09 to 2.18 Å) bonds per nm², for the two new faces together.", "The slab's atoms weren't shaken in DFT, so any distortion that orders the orbitals at the face may have been missed. In our tests with a U on six faces whose ions have a choice of orbitals, shaking lowered two surface energies, by 12 and 23%.", "The slab is bare and stoichiometric. A learned potential (PET-OMat) chose its cut and starting positions, from which r²SCAN relaxed it. A reconstruction may have been missed, and no other thickness was tried.", "The values leave out spin–orbit coupling.", "The remaining notes are on the crystal's structure and ground state.", "The ground state's two gaps alone don't show whether spin–orbit coupling has inverted the bands.", "Without a U, r²SCAN can turn an insulating oxide or halide with moments into a metal.", "r²SCAN can give a metal moments that are too large, or that the real one lacks, and can choose the wrong order."], "caution": "Some of these results are doubtful; see the notes after them.", "structure": {"cell": {"a": 5.927, "c": 8.054}, "sites": [["Ba", "4d", 0, 0.5, 0.25], ["Bi", "2a", 0, 0, 0], ["Co", "2b", 0, 0, 0.5], ["O", "4e", 0, 0, 0.2712], ["O", "8h", 0.2495, 0.2495, 0]], "relaxed_in": "r²SCAN", "starting_structure": "a calculated one from the Alexandria database", "slab": {"atoms": 60, "thickness_A": 14.3, "surface_cell": {"a": 5.82, "b": 10.18, "gamma": 91.4}}}, "values": {"surface_energy_J_per_m2": 0.82, "work_function_eV": null, "tensile_surface_stress_averaged_over_directions_N_per_m": 0.6, "outer_atoms_move_out_from_slab_middle_A": {"Bi": -0.02}, "moment_within_spheres_of_topmost_atoms_μB": {"Co": 1.98}, "their_moment_within_spheres_in_the_crystal_μB": {"Co": 2.7}}, "ground_state": {"method": "r²SCAN", "program": "dft", "energy_above_hull_meV_per_atom": 70, "magnetic_order": "antiferromagnetic"}, "notes_on_the_results": {"notes": ["The crystal has next to no gap, but the slab has one of 0.48 eV, and its Fermi level is taken at the middle of that. So its levels are unreliable, and aren't given as values.", "In r²SCAN+U (U = 2.3 eV on Co) the crystal has a gap of 0.49 eV. Here it's relaxed and cut without the U, which our slabs keep only for closed shells, or for magnets with a clear gap. The slab's d or f electrons may still have settled in other orbitals than the crystal's, which isn't checked directly.", "Another cut of this face gives 0.92 J/m².", "The remaining notes are on the crystal's structure and ground state.", "The crystal's relaxation began in space group I4/m with 10 atoms in the primitive cell, and ended within 0.03 Å of the higher symmetry of space group I4/mmm.", "In its magnetic order, a distortion strains the crystal by up to 0.3%, which is averaged out in the structure that is given."]}, "run_times": {"this_property": ["The learned potential PET-OMat, first guess at the structure, which DFT may not use (20 atoms): 10 s on 4 vCPUs (Intel Xeon).", "The learned potential PET-OMat, screening and relaxations of candidate slabs, 5 runs: from 42 s (at most 96 atoms, 1 face) to 5.0 min (at most 200 atoms, 5 faces) on 16 vCPUs, summing to 11 min.", "r²SCAN relaxation in a fixed cell, 4 runs (spin-polarised, cell with vacuum): from 2.0 min (40 atoms, 49 k-points, 8 steps) to 7.6 min (60 atoms, 28 k-points, 9 steps) on 16 vCPUs (AMD EPYC), summing to 19 min.", "r²SCAN single point, 7 runs (spin-polarised): from 94 s (20 atoms, 833 k-points) to 6.1 min (60 atoms, 60 k-points, cell with vacuum) on 16 vCPUs, summing to 24 min.", "r²SCAN single point with band energies, 4 runs (spin-polarised, cell with vacuum): from 2.5 min (40 atoms, 100 k-points, bands at 24 k-points) to 5.8 min (60 atoms, 60 k-points, bands at 22 k-points) on 16 vCPUs (AMD EPYC), summing to 18 min.", "Together these used 19 vCPU-hours.", "These runs were for 4 cuts of its faces together."]}}